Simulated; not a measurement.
{"formula": "TlAuPuSe3", "space_group": "Cmcm", "property": "Mössbauer parameters", "of": {"nucleus": "197Au"}, "method": {"name": "r²SCAN+rVV10", "program": "dft", "known_error": "Those of linear gold(I) were 11 to 38% too small, and those of square-planar gold(III) up to 1.9 mm/s off, most of all where the measured one is near zero. These runs use the DFT code's usual PAW data, as the ground state did."}, "notes": ["The hyperfine field rests on the calculated magnetic order, leaves out its orbital and dipolar parts, which can be as large, and isn't given as a value. It has hardly been tested at this nucleus, and may be several times off.", "Spin–orbit coupling is left out, which can move the gradients at and beside Tl, Au and Pu. In our tests it moved some heavy elements' by next to nothing, and Bi's in Bi₂Se₃ by over half.", "The gradients are those of the magnetic state, whose order, uneven filling of the orbitals or slight distortion can give a site a gradient or an asymmetry that the structure's symmetry forbids.", "The remaining notes are on the crystal's structure and ground state.", "A partly filled 5f shell has several states in r²SCAN, and a calculation can end in one that is up to 0.1 eV per atom above the lowest, with another gap and another ranking of the magnetic orders.", "r²SCAN puts the filled 5f levels of plutonium too high and the empty ones too low, so the real gap may be much wider than r²SCAN's.", "r²SCAN+rVV10 can choose the wrong magnetic order, or give one to a crystal that really has none."], "caution": "The crystal's structure or ground state is in some doubt; see the notes after the results.", "values": {"sites": {"Au": {"isomer_shift_mm_per_s": null, "quadrupole_splitting_mm_per_s": -1.67, "Vzz_1e21_V_per_m2": -15.6, "asymmetry": 0.26, "Vzz_axis": "along c", "contact_hyperfine_field_T": null}}}, "structure": {"cell": {"a": 4.179, "b": 14.027, "c": 10.749}, "sites": [["Tl", "4c", 0, 0.2502, 0.25], ["Au", "4c", 0, 0.5587, 0.25], ["Pu", "4a", 0, 0, 0], ["Se", "4c", 0, 0.9337, 0.25], ["Se", "8f", 0, 0.3651, 0.5363]], "relaxed_in": "r²SCAN+rVV10", "starting_structure": "a calculated one from the Alexandria database"}, "ground_state": {"method": "r²SCAN+rVV10", "program": "dft", "energy_above_hull_meV_per_atom": 16, "magnetic_order": "ferromagnetic", "kind_of_order_is_decided_in_this_method": null}, "notes_on_the_results": {"notes": ["The parameters are for atoms at rest. Velocities are for the γ ray of 77.3 keV. The splitting has the sign of eQVzz, for the ground level's tabulated quadrupole moment Q of +547 mb (Stone, IAEA, INDC(NDS)-0833, 2021).", "At Au the isomer shift comes out as −0.28 mm/s.", "At Au the calculation gives a contact hyperfine field of +1.3 T, counted as positive along the crystal's net spin moment.", "By Löwdin's projections in the DFT code, Au's d orbitals hold 9.64 electrons, and dxy + dx²−y² − (dxz + dyz)/2 − dz² is +0.09, with z along the axis of Vzz. These counts move charge from anions to cations, so they compare only between sites with like neighbours, and to about 0.03 electron. A positive imbalance makes Vzz more positive, but uneven p orbitals, which aren't counted, often outweigh it.", "The isomer shift is against a source in Pt, from the density at the nucleus by a straight line that is fitted to the measured shifts of 12 sites. It misses those by nearly a fifth of their range, so the shift isn't given as a value.", "The remaining notes are on the crystal's structure and ground state.", "The ground state's moments on plutonium are the spins alone, without the orbital moments that spin–orbit coupling brings. The real moments on plutonium, and their order, may be quite different, or they may vanish.", "The magnetic order is undecided, since the states that were compared may fill their orbitals differently.", "We don't give the band gap with spin–orbit coupling and a verdict on whether the magnetic order is decided, which are in doubt."]}, "run_times": {"this_property": ["r²SCAN+rVV10 single point with electric field gradients (12 atoms, 144 k-points, spin-polarised): 3.5 min on 4 vCPUs (Intel Xeon).", "r²SCAN+rVV10 single point (12 atoms, 144 k-points, spin-polarised): 6.4 min on 16 vCPUs (Intel Xeon).", "Together these used 1.9 vCPU-hours."]}}